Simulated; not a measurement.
{"formula": "ScCu3", "space_group": "Pm-3n", "property": "electric field gradients and quadrupole couplings", "method": {"name": "r²SCAN", "program": "dft", "known_error": "In our tests on 74 crystals, 83 quadrupole couplings of various elements lay typically 10% from the measured ones, and within 25% four times in five, though small ones can be far off."}, "notes": ["The gradients are for atoms at rest. Vzz is the tensor's principal value of largest size. A coupling is the size of eQVzz/h, for the isotope's tabulated quadrupole moment Q (Stone, IAEA, INDC(NDS)-0833, 2021)."], "structure": {"cell": {"a": 4.801}, "sites": [["Sc", "2a", 0, 0, 0], ["Cu", "6c", 0.25, 0, 0.5]], "relaxed_in": "r²SCAN", "starting_structure": "a calculated one from the Alexandria database"}, "values": {"sites": {"Sc": {"Vzz_1e21_V_per_m2": 0.0}, "Cu": {"Vzz_1e21_V_per_m2": -3.34, "asymmetry": 0.0, "Vzz_axis": "along ⟨100⟩ (towards a neighbouring Cu)", "isotope": "63Cu", "quadrupole_coupling_size_MHz": 17.7, "highest_NQR_line_MHz": 8.87}}}, "ground_state": {"method": "r²SCAN", "program": "dft", "energy_above_hull_meV_per_atom": 32, "magnetic_order": "none"}, "notes_on_the_results": {"notes": ["Among the atoms of Cu, Vzz lies along 3 different directions.", "By Löwdin's projections, Cu's d orbitals hold 9.72 electrons, and dxy + dx²−y² − (dxz + dyz)/2 − dz² is +0.01, with z along the axis of Vzz. These counts move charge from anions to cations, so they compare only between sites with like neighbours, and to about 0.03 electron. A positive imbalance makes Vzz more positive, but uneven p orbitals, which aren't counted, often outweigh it."]}, "run_times": {"this_property": ["r²SCAN single point with electric field gradients, 2 runs (8 atoms): 23 s (13×13×13 k-mesh) and 33 s (3,456 k-points) on 4 vCPUs (Intel Xeon).", "r²SCAN single point (8 atoms, 864 k-points): 12 s on 4 vCPUs (Intel Xeon).", "Together these used 4.5 vCPU-minutes."]}}